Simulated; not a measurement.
{"series": "P in place of the Si on the dangling bonds in a stack of SiO₂ on Si(110)", "what_changes": "the site", "about": "These values are gathered from the members' own records, and the series may have further members that aren't given here. A pair of members is compared in the methods that have both. The methods disagree on it if two put it in opposite orders, each by more than any stated margin, and it's otherwise too close to tell if one is within that margin. Signs are counted likewise. A percentage is null where the mean size is within the margin. Agreement between methods doesn't show that they're right.", "quantities": [{"quantity": "the energy that passivation takes up, in eV, with atoms exchanged with their elements and the Fermi level at mid-gap in Si", "methods_and_checks": ["Plane-wave PAW DFT, with waves that fade out about a cutoff of 510 eV and end at 561, the one k-point (¼, ¼, ¼) and 0.01 eV of Gaussian smearing. The meta-GGA r²SCAN and the screened hybrid HSE06 each relaxed all the atoms, at a fixed lattice. The learned potential PET-MAD proposed the forms. Each defect is in its lowest held charge, and a group such as OH is whole unless a note says otherwise. A layer's band edges are calculated apart, in the same functional on a k-mesh, and lined up by the potential at its inner atoms. They are the bulk material's, and lack a thin layer's confinement, though a monolayer's are those of the lone sheet. A crystal's have r²SCAN's shift from spin–orbit coupling, which nothing else has, and a glass's lie in the tails of its bands. Against 10 measured activation energies of H₂'s reaction with dangling bonds and of the H's loss, with zero-point terms, HSE06 was 0.35 eV off on average (16% of their size). That missed our marks, but beat predicting no change between like cases. The others' mean misses were: HISS 0.36 eV (17%), r²SCAN 0.39 eV (18%). At the Si and Ge of a channel, its barriers counted from H₂ in the gas were on average 0.33 eV too low (21%), and its energies to free an H atom 0.48 eV too high (18%). Some of the measured barriers count from H₂ dissolved in the oxide, which could move that first error by 0.1 eV (6%) either way. Those are all in Si, SiGe, SiC or SiO₂, and no other material's, passivant's or step's energy was checked. r²SCAN's anharmonic X–H stretches were on average 2.6% from 12 measured ones, some of them on free surfaces. That failed our check, as it did no better between like cases than predicting no change. Against 10 measured levels of dangling bonds at Si and SiC under SiO₂, HSE06 was 0.58 eV off on average (28% of the gap). That failed our check, as it did no better between like cases than predicting no change. On Si its +1/0 levels were on average 0.31 eV too low (28%), and its 0/−1 levels 0.13 eV too high (12%). On SiC those of a C adatom over a second-layer C, which may not be the measured centre, were 2.01 eV too high (62%). Against 46 measured levels of main-group defects in bulk crystals, placed in the middle of such stacks' channels, HSE06 gave a value for 43, and was 0.13 eV off on average (7% of the gap). That missed our marks, but beat predicting no change between like cases. Against 24 measured levels of transition metals placed likewise, HSE06 was 0.18 eV off on average (13% of the gap). That passed our check. Against 9 measured levels in insulators, which are less surely assigned, HSE06 gave a value for 7, and was 0.54 eV off on average (8% of the insulator's calculated gap), mostly too low. That missed our marks, but beat predicting no change between like cases. Against 36 measured valence offsets at insulators, HSE06 was 0.73 eV off on average (36% of their size), mostly too low. That missed our marks, but beat predicting no change between like cases. HSE06's isotropic hyperfine couplings were a median of 22% from 9 measured ones. That missed our marks, but beat predicting no change between like cases. For SiO₂ on Si(110), the HSE06 barrier for holes from Si into amorphous SiO₂, as a mean over its interfaces, is 0.91 eV (20%) under the median of 4 laboratories' measurements. For SiO₂ on Si(110), the HSE06 barrier for electrons from the valence edge of Si into amorphous SiO₂, as a mean over its interfaces, is 0.33 eV (8%) under the median of 2 laboratories' measurements."], "members": [{"member": "a dangling bond on Si, backed by three O, at H127, 4.3 Å into the amorphous SiO₂ from interface 2, Si(110) under SiO₂", "note": "At mid-gap HSE06 has the charge +1 when bare, and 0 with the passivant."}, {"member": "a dangling bond on Si, backed by three Si (a centre of the Pb family), at H124, 0.8 Å into the Si from interface 2, Si(110) under SiO₂", "HSE06": -1.48, "HISS": -1.53, "r²SCAN": -1.42}, {"member": "a dangling bond on Si, backed by two O and one Si, at H123, 1.4 Å into the amorphous SiO₂ from interface 1, Si(110) under SiO₂", "note": "At mid-gap HSE06 has the charge +1 when bare, and 0 with the passivant.", "HSE06": 0.54, "HISS": 0.64, "r²SCAN": 0.64}]}]}